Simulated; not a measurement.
{"formula": "La2NiAgZn", "space_group": "P2_1/m", "property": "Bader charges", "method": {"name": "r²SCAN, with Bader's analysis of the density", "program": "our DFT code", "known_error": "In our tests on over 100 crystals, our DFT code's and VASP's mean charges of an element differed by 0.01 e in the median, and by about 0.3 e at most, in perchlorates, where our DFT code's match a calculation with all the electrons."}, "notes": ["Sites are numbered by element in the order of the structure's list, and are given only where an element's atoms differ by 0.05 e or more.", "A Bader charge is not an oxidation state: in a salt it's usually smaller, and in an alloy it also counts how the atoms share the space.", "Our own script averages the atoms' charges, and gives any maximum of the density on a bond between two like atoms of a non-metal or metalloid to those atoms.", "Electrons between the atoms, as in an electride, count as an atom's unless the density has a maximum there."], "values": {"mean_charges_e": {"La": 1.24, "Ni": -1.02, "Ag": -1.12, "Zn": -0.33}, "charges_of_unlike_sites_e": {"La1": 1.27, "La2": 1.21}, "mean_basin_volumes_Å3": {"La": 25.0, "Ni": 19.3, "Ag": 29.3, "Zn": 19.2}}, "structure": {"cell": {"a": 7.345, "b": 4.561, "c": 7.598, "beta": 112.29}, "sites": [["La", "2e", 0.134, 0.25, 0.3463], ["La", "2e", 0.2845, 0.25, 0.957], ["Ni", "2e", 0.9081, 0.25, 0.9294], ["Ag", "2e", 0.6513, 0.25, 0.3527], ["Zn", "2e", 0.5668, 0.25, 0.6887]], "relaxed_in": "r²SCAN", "starting_structure": "a calculated one from the Alexandria database"}, "ground_state": {"method": "r²SCAN", "program": "our DFT code", "energy_above_hull_meV_per_atom": 4, "magnetic_order": "none"}, "run_times": {"this_property": ["Our DFT code, r²SCAN single point with Bader charges (10 atoms, 378 k-points): 27 s on 16 vCPUs (AMD EPYC)."]}}